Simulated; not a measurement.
{"material": "amorphous SiO₂/largely crystalline HfO₂ with an oxide layer of 50% Ag and 50% Tl", "family": "dipole layers between amorphous silica and largely crystalline hafnia", "design": {"dopant": "Ag", "codopant": "Tl", "share": 50}, "added_cations_1e14_per_cm2": {"Ag": 3.63, "Tl": 3.63}, "method": "Learned potentials made this structure. NEP89 quenched the two films, and PET-MAD relaxed them, and then, with every mass set to 25 u, melted the middle of the stack at 5000 K, held it at 3200 K for 4.5 ps, cooled it to 1400 K in 9 ps and then to 100 K, and relaxed it. r²SCAN at 500 eV (PAW, Γ point, dipole correction) then relaxed it for up to 12 steps, towards 0.12 eV/Å. Atoms tagged 0 stayed where the potentials put them, and those tagged 2 moved as one body. The undoped stacks' and crystalline oxides' values were calculated beforehand in the DFT code, with the same PAW files. A threshold shift is the vacuum step of a blank, which is the same stack with a layer of HfO₂, less this stack's.", "check_against_measurements": "This method missed its check: for six elements, differences between mean shifts were 0.32 V off, where 0.25 was allowed and predicting no change gives 0.44. That supports a large change's direction, and not its size. The other quantities are unchecked. No measured shift was compared for Ag. No measured shift was compared for Tl.", "limits": "There is no silicon channel, gate metal or fixed charge, and the layer was put at the interface by hand. The potentials have no explicit long-range electrostatics. PET-MAD's energies favour large dipoles more than r²SCAN's do, so it probably exaggerates differences between layers. The slab's free faces can set its gap. The melt's height is fixed by an assumed volume for each oxide, which the added thickness mostly repeats.", "note": "This is one small glass. Its step scatters from glass to glass by 0.6 to 1.2 V, depending on the layer, so only the mean of many is a prediction. A state's shares are as the DFT code divides it among the atoms, and another division would give other shares.", "zero_of_the_shifts": "The blank only adds HfO₂ to HfO₂, which should shift nothing, yet its vacuum step lies 0.26 ± 0.05 V from that of the stack with no layer, for an unknown cause. So the zero of these shifts is unsure by about that much, and those from the blank were mostly more negative than the measured ones.", "threshold_shift_of_all_cells_V": {"mean": -0.949, "standard_error": 0.081, "cells": 123, "mean_from_the_stack_with_no_layer": -0.672}, "r2SCAN": {"vacuum_step_hafnia_less_silica_eV": -0.66, "slab_gap_eV": 2.391, "highest_filled_state_shares": {"O": 0.53, "Si": 0.01, "Hf": 0.02, "Tl": 0.12, "Ag": 0.33}, "lowest_empty_state_shares": {"O": 0.29, "Si": 0.01, "Hf": 0.03, "Tl": 0.39, "Ag": 0.29}, "threshold_shift_V": -0.948, "largest_force_left_eV_per_angstrom": 0.13, "dopants": {"Ag": {"effective_coordination_number": 2.55, "oxygen_bond_angstrom": 2.294, "share_of_its_oxygens_on_Si": 0.57, "share_of_its_oxygens_on_Hf": 0.71}, "Tl": {"effective_coordination_number": 2.52, "oxygen_bond_angstrom": 2.476, "share_of_its_oxygens_on_Si": 0.38, "share_of_its_oxygens_on_Hf": 0.75}}, "Si_O_Si_bridges": 45, "oxygens_on_one_Si": 6, "O_O_bonds": 0}, "structure_from_the_learned_potentials": {"cell_angstrom": [10.5, 10.5, 29.0], "elements": "O O O Si O Si O Si O O O Si Si O Si O Si O O Si O O O Si Si O O O Si Si O Si O Si O Si O Si O Si O O Si O Si O O O O Si O O O O O O O O O O Si O Si O Si O O O O O Si O Hf Hf O Hf O O O O O O Hf O Hf Hf O Hf O Hf O O O O O Hf Hf Hf O O Hf O Hf O O O O Hf Hf O O O Hf O O O Hf O O Hf O O O Hf O O O O O O Hf O Hf O O O Hf O O Hf O O Hf O O O O Tl Ag Ag Ag Tl Ag Tl Tl O", "tags": "111010011010001111101001000000111001010101100100101101010011110010001110222112122122121111221112111212121121212122121122212221212111212212121221111111111111", "positions_angstrom": [[2.759, 5.742, 10.137], [3.515, 1.778, 11.172], [4.686, 0.01, 9.911], [3.048, 6.274, 8.603], [5.808, 5.398, 9.913], [3.704, 4.766, 6.138], [3.866, 1.414, 7.648], [3.434, 0.17, 10.913], [10.474, 9.629, 12.739], [5.513, 8.206, 5.523], [4.204, 1.737, 13.784], [8.765, 9.824, 6.456], [5.03, 0.634, 8.465], [2.208, 0.648, 5.7], [1.715, 9.651, 16.177], [6.137, 8.177, 13.132], [5.625, 6.945, 9.196], [8.324, 8.533, 11.672], [8.434, 1.646, 9.938], [8.962, 6.721, 6.647], [1.61, 5.839, 12.568], [8.94, 5.704, 7.927], [10.147, 10.12, 5.612], [2.377, 4.952, 11.508], [7.987, 1.631, 8.443], [7.657, 6.452, 5.677], [0.04, 3.918, 9.084], [5.44, 9.821, 7.574], [5.764, 9.775, 5.967], [8.961, 4.293, 8.724], [3.455, 10.036, 12.44], [6.934, 7.697, 11.837], [0.773, 1.514, 9.48], [3.611, 1.467, 6.048], [2.461, 5.691, 5.535], [3.068, 0.482, 13.73], [8.666, 0.412, 7.646], [8.368, 2.17, 11.444], [1.766, 6.825, 7.782], [0.852, 10.388, 9.292], [6.324, 6.992, 7.721], [8.291, 4.669, 10.095], [3.26, 2.532, 12.585], [6.371, 1.542, 8.516], [6.106, 6.777, 6.115], [8.45, 0.682, 12.153], [8.414, 3.063, 7.794], [5.112, 5.533, 5.712], [2.171, 9.998, 10.163], [1.471, 6.856, 6.173], [6.224, 7.886, 10.361], [10.036, 9.831, 10.113], [4.819, 0.511, 5.372], [1.948, 1.652, 13.253], [8.879, 8.308, 7.052], [3.541, 4.124, 12.45], [3.632, 4.993, 7.759], [3.628, 3.132, 5.726], [1.899, 2.393, 18.009], [9.859, 2.826, 11.537], [9.334, 9.808, 11.62], [7.122, 3.271, 11.699], [1.202, 9.896, 6.118], [1.726, 8.403, 5.638], [6.971, 4.826, 10.973], [1.096, 9.805, 7.722], [4.09, 7.516, 8.802], [7.354, 10.024, 5.639], [7.173, 6.041, 12.031], [1.674, 3.556, 11.04], [0.434, 2.894, 10.274], [10.402, 6.494, 5.905], [4.206, 9.416, 23.194], [9.463, 9.412, 23.207], [5.353, 0.664, 23.628], [3.302, 9.447, 19.475], [1.837, 4.142, 19.912], [0.427, 2.412, 21.81], [1.188, 8.124, 16.152], [5.679, 5.915, 21.81], [5.349, 4.166, 23.624], [2.211, 9.814, 17.742], [4.202, 5.913, 23.194], [8.209, 2.412, 21.624], [5.884, 0.681, 18.393], [1.544, 0.664, 22.092], [4.772, 9.474, 17.951], [0.569, 7.56, 18.21], [9.884, 2.443, 17.858], [8.5, 5.892, 19.484], [0.43, 9.413, 21.811], [8.204, 5.915, 21.623], [1.819, 0.64, 19.939], [9.619, 4.188, 19.647], [4.371, 4.136, 19.796], [1.539, 7.662, 22.088], [5.818, 4.133, 18.393], [3.218, 2.416, 19.509], [4.712, 5.846, 17.944], [2.913, 0.668, 23.567], [0.53, 0.772, 18.281], [0.106, 7.658, 23.622], [3.28, 5.921, 19.477], [5.349, 7.664, 23.625], [9.884, 5.946, 17.802], [7.069, 4.15, 19.989], [8.167, 0.664, 23.585], [5.864, 7.687, 18.14], [4.204, 2.413, 23.196], [4.387, 0.7, 19.778], [2.952, 5.91, 21.605], [0.655, 0.386, 16.138], [1.54, 4.162, 22.089], [2.958, 9.424, 21.607], [4.632, 2.427, 17.853], [5.684, 9.416, 21.815], [8.504, 2.454, 19.475], [6.194, 7.621, 16.117], [2.909, 4.165, 23.563], [9.461, 2.409, 23.206], [0.424, 5.91, 21.806], [1.042, 4.143, 16.086], [8.164, 7.664, 23.58], [6.794, 4.164, 22.106], [0.106, 4.16, 23.624], [4.345, 7.681, 19.646], [2.956, 2.411, 21.606], [7.249, 9.542, 17.996], [2.91, 7.666, 23.557], [7.083, 7.634, 19.859], [8.561, 9.386, 19.505], [2.839, 10.026, 15.005], [9.458, 5.91, 23.205], [7.064, 0.691, 19.999], [8.163, 4.163, 23.58], [8.213, 9.421, 21.624], [0.651, 4.176, 18.138], [0.11, 0.661, 23.627], [10.106, 9.391, 18.104], [6.798, 0.665, 22.109], [1.826, 7.803, 19.836], [5.683, 2.414, 21.816], [6.794, 7.665, 22.106], [7.204, 5.718, 17.929], [9.567, 0.718, 19.732], [1.915, 5.924, 18.028], [7.109, 2.423, 17.998], [4.451, 7.025, 14.487], [0.877, 7.752, 12.655], [1.564, 6.025, 14.993], [9.553, 0.029, 14.594], [10.074, 2.818, 14.97], [3.056, 3.013, 15.974], [8.187, 6.032, 15.715], [7.108, 9.392, 15.031], [9.615, 7.583, 19.725]]}, "structure_after_r2SCAN": {"cell_angstrom": [10.5, 10.5, 29.0], "elements": "O O O Si O Si O Si O O O Si Si O Si O Si O O Si O O O Si Si O O O Si Si O Si O Si O Si O Si O Si O O Si O Si O O O O Si O O O O O O O O O O Si O Si O Si O O O O O Si O Hf Hf O Hf O O O O O O Hf O Hf Hf O Hf O Hf O O O O O Hf Hf Hf O O Hf O Hf O O O O Hf Hf O O O Hf O O O Hf O O Hf O O O Hf O O O O O O Hf O Hf O O O Hf O O Hf O O Hf O O O O Tl Ag Ag Ag Tl Ag Tl Tl O", "tags": "111010011010001111101001000000111001010101100100101101010011110010001110222112122122121111221112111212121121212122121122212221212111212212121221111111111111", "positions_angstrom": [[2.736, 5.757, 10.096], [3.44, 1.817, 10.914], [4.734, -0.027, 9.89], [3.048, 6.274, 8.603], [5.802, 5.42, 9.918], [3.704, 4.766, 6.138], [3.866, 1.414, 7.648], [3.438, 0.183, 10.806], [10.466, 9.678, 12.803], [5.513, 8.206, 5.523], [4.79, 1.766, 13.206], [8.765, 9.824, 6.456], [5.03, 0.634, 8.465], [2.208, 0.648, 5.7], [2.41, 9.893, 15.902], [6.153, 8.308, 13.019], [5.628, 6.955, 9.19], [8.389, 8.538, 11.647], [8.437, 1.681, 9.932], [8.962, 6.721, 6.647], [1.807, 5.94, 12.568], [8.94, 5.704, 7.927], [10.147, 10.12, 5.612], [2.451, 4.994, 11.485], [7.987, 1.631, 8.443], [7.657, 6.452, 5.677], [0.04, 3.918, 9.084], [5.44, 9.821, 7.574], [5.764, 9.775, 5.967], [8.961, 4.293, 8.724], [3.555, 10.086, 12.315], [6.971, 7.751, 11.775], [0.804, 1.539, 9.509], [3.611, 1.467, 6.048], [2.461, 5.691, 5.535], [3.616, 0.634, 13.562], [8.666, 0.412, 7.646], [8.36, 2.186, 11.443], [1.766, 6.825, 7.782], [0.853, 10.413, 9.286], [6.324, 6.992, 7.721], [8.291, 4.695, 10.089], [3.598, 2.597, 12.333], [6.371, 1.542, 8.516], [6.106, 6.777, 6.115], [8.432, 0.692, 12.132], [8.414, 3.063, 7.794], [5.112, 5.533, 5.712], [2.19, 9.971, 10.09], [1.471, 6.856, 6.173], [6.288, 7.918, 10.294], [10.063, 9.871, 10.144], [4.819, 0.511, 5.372], [2.46, 1.836, 13.327], [8.879, 8.308, 7.052], [3.762, 4.192, 12.186], [3.632, 4.993, 7.759], [3.628, 3.132, 5.726], [2.652, 2.747, 17.66], [9.853, 2.833, 11.536], [9.358, 9.844, 11.65], [7.123, 3.306, 11.691], [1.202, 9.896, 6.118], [1.726, 8.403, 5.638], [6.974, 4.857, 10.971], [1.096, 9.805, 7.722], [4.09, 7.516, 8.802], [7.354, 10.024, 5.639], [7.174, 6.092, 12.016], [1.636, 3.639, 11.107], [0.451, 2.927, 10.297], [10.402, 6.494, 5.905], [5.026, 9.796, 22.833], [10.283, 9.791, 22.845], [6.173, 1.043, 23.267], [4.106, 9.812, 19.135], [2.642, 4.526, 19.54], [1.247, 2.791, 21.448], [1.79, 8.414, 15.767], [6.499, 6.295, 21.448], [6.169, 4.546, 23.262], [2.865, 9.934, 17.48], [5.022, 6.292, 22.832], [9.029, 2.791, 21.262], [6.658, 1.06, 18.008], [2.364, 1.043, 21.73], [5.514, 9.86, 17.579], [1.346, 7.956, 17.92], [10.635, 2.766, 17.524], [9.283, 6.278, 19.127], [1.25, 9.793, 21.45], [9.024, 6.295, 21.261], [2.631, 1.0, 19.567], [10.395, 4.554, 19.281], [5.175, 4.513, 19.448], [2.359, 8.042, 21.726], [6.611, 4.524, 18.043], [4.001, 2.807, 19.136], [5.457, 6.208, 17.58], [3.733, 1.048, 23.205], [1.3, 1.127, 17.957], [0.926, 8.037, 23.26], [4.048, 6.285, 19.119], [6.169, 8.043, 23.263], [10.646, 6.352, 17.475], [7.874, 4.531, 19.625], [8.987, 1.043, 23.223], [6.633, 8.059, 17.801], [5.024, 2.792, 22.835], [5.183, 1.098, 19.386], [3.772, 6.29, 21.243], [1.408, 0.669, 15.826], [2.36, 4.541, 21.728], [3.778, 9.804, 21.245], [5.383, 2.863, 17.459], [6.504, 9.796, 21.453], [9.278, 2.814, 19.119], [6.828, 7.908, 15.788], [3.73, 4.544, 23.201], [10.281, 2.789, 22.844], [1.244, 6.29, 21.444], [1.609, 4.448, 15.767], [8.984, 8.044, 23.218], [7.614, 4.544, 21.744], [0.926, 4.54, 23.262], [5.144, 8.046, 19.288], [3.777, 2.791, 21.244], [7.993, 9.904, 17.616], [3.73, 8.045, 23.195], [7.887, 8.025, 19.504], [9.31, 9.762, 19.145], [3.668, 10.264, 14.902], [10.278, 6.289, 22.844], [7.858, 1.054, 19.612], [8.983, 4.542, 23.218], [9.033, 9.801, 21.262], [1.384, 4.539, 17.787], [0.93, 1.04, 23.265], [10.79, 9.755, 17.72], [7.619, 1.044, 21.747], [2.634, 8.137, 19.524], [6.503, 2.793, 21.454], [7.614, 8.044, 21.745], [7.97, 6.128, 17.581], [10.364, 1.075, 19.403], [2.676, 6.301, 17.662], [7.872, 2.798, 17.644], [5.238, 6.766, 14.614], [0.963, 7.829, 12.675], [2.508, 6.278, 14.827], [9.933, -0.097, 14.879], [10.716, 2.902, 14.734], [3.905, 3.998, 15.872], [9.15, 6.588, 15.356], [7.101, 9.895, 14.621], [10.413, 7.975, 19.409]]}, "run_times": ["melt and quench of 2 cells with the learned potential PET-MAD, 64 runs (156 atoms): 1,989 to 6,281 s each on 4 vCPUs (AMD EPYC, Intel Xeon).", "r²SCAN relaxation, 124 runs (156 atoms): 122 to 889 s each on 16 vCPUs (AMD EPYC, Intel Xeon).", "HSE06 single point, 4 runs (156 atoms): 450 to 810 s each on 16 vCPUs (AMD EPYC, Intel Xeon)."]}